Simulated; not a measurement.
{"formula": "Mo2Ni3Si", "space_group": "P6_3/mmc", "property": "magnetocrystalline anisotropy and orbital moments", "method": {"name": "r²SCAN with spin–orbit coupling, in the projected form, by second variation, summed by tetrahedra, without the spins' canting", "program": "dft", "known_error": "On 20 ferromagnetic metals in our tests, given their measured structures and orders, it had the measured easy direction for 16 and the anisotropy constant within a factor of two for 10, but another order can reverse its sign. r²SCAN has no unique form for spins that can tilt. On 60 random magnets with small cells, in the DFT code but with smearing, older PAW data and coarser k-meshes, the spin–orbit part in its multicollinear form, which we trust less, differed from the projected form's by a median of 21%, and had the other sign for 6."}, "notes": ["The anisotropy is for 0 K, and includes the dipolar energy. We haven't tested the orbital moments against measurements."], "caution": "The crystal's structure or ground state is in some doubt; see the notes after the results.", "structure": {"cell": {"a": 4.725, "c": 7.468}, "sites": [["Mo", "4f", "1/3", "2/3", 0.0661], ["Ni", "6h", 0.8304, 0.6608, 0.25], ["Si", "2a", 0, 0, 0]], "relaxed_in": "r²SCAN", "starting_structure": "a calculated one from the Materials Project"}, "values": {"anisotropy_constant_MJ_per_m3": -0.38, "anisotropy_energy_meV_per_magnetic_atom": -0.057, "easy_plane_at_right_angles_to": "c", "direction_is_clear_of_the_k_point_error": true, "orbital_moments_μB": {"spins along c": {"Mo": 0.002, "Ni": 0.028}, "spins along a": {"Mo": -0.004, "Ni": 0.019}}}, "ground_state": {"method": "r²SCAN", "program": "dft", "energy_above_hull_meV_per_atom": 7, "magnetic_order": "antiferromagnetic", "kind_of_order_is_decided_in_this_method": false}, "notes_on_the_results": {"notes": ["In the calculated order, spins are parallel out to 2.40 Å, and opposed in half of the Ni–Ni pairs at 3.98 Å and in none at 4.09 Å. The real crystal's pattern can be another.", "Spin–orbit coupling is added to the collinear state by second variation. In r²SCAN the spin moments within atomic spheres are Mo ±0.19, Ni ±0.46 μB.", "The spins lie in the plane at right angles to c. Along c they cost 0.057 meV per magnetic atom more, so K = −0.380 MJ/m³, to within about 0.053 from the k-points and how they are summed.", "In meV per magnetic atom, the energy along a less that along c is made of −0.0351 from spin–orbit coupling in second variation with smearing, −0.0160 from removing the smearing and −0.0059 from the dipolar fields between the atoms (without a sample's shape). Half the change in each element's spin–orbit energy is Mo −0.0175, Ni −0.0165, Si −0.0006. That splits what two elements cause together equally between them, and would add up to the first part if second order were exact.", "Orbital moments are means over a site's atoms, projected on orthogonalised (Löwdin) atomic orbitals, in second variation, and positive where parallel to the atom's spin.", "The dipolar part is summed over the spin density of the run without spin–orbit coupling. It leaves out each atom's field on itself, taking an atom to be all the points that lie nearest to it.", "In its projected form, r²SCAN sees the spin density only along the direction that is being tested, so a tilt of the spins away from that direction has no exchange field. Symmetry lets the spins cant when they lie along some of these directions. The projected form leaves out the energy of that canting, which can exceed the whole anisotropy, and reverse its sign.", "The finest k-mesh has 1,536 points. The directions' energies are summed on it by tetrahedra, which have no smearing but converge more slowly with the k-mesh. The density, the spin and orbital moments and the elements' shares have a Gaussian smearing of 0.1 eV. The PAW data and the cutoff, of 528 eV, are the defaults of the DFT code.", "The remaining notes are on the crystal's structure and ground state.", "The crystal lies 7 meV per atom above another structure of this formula, one from our own calculations in space group R-3m.", "The magnetic order is undecided, since the lowest states are too close to rank with confidence. DFT often gives a metal weak moments that the real one lacks, so this one's may not be real."]}, "run_times": {"this_property": ["r²SCAN single point (24 atoms, 192 k-points, spin-polarised): 25 s on 8 vCPUs (Intel Xeon).", "NumPy and SciPy, dipolar sum over the spin density: 9 s on 8 vCPUs (Intel Xeon).", "r²SCAN single point with force-theorem magnetic anisotropy, continued from the converged state (24 atoms, 192 k-points, 1,536-point k-mesh for the non-self-consistent bands, spin-polarised): 7.7 min on 8 vCPUs (Intel Xeon).", "Together these used 66 vCPU-minutes."]}}